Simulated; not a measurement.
{"formula": "CsK2InO3", "space_group": "C2/m", "property": "band gap", "method": {"name": "HSE06, without phonons or spin–orbit coupling, but for the values that name the coupling", "program": "dft", "known_error": "In our tests on 31 oxides and halides of Zn, Cd, Ga, In, Ge, Sn or Sb, HSE06's gap was nearly always narrower than the measured one, by 0.55 eV on average."}, "notes": ["HSE06's band edges were sought on its k-mesh, at points where the ground state's bands lie at or near their edges, and where its own levels pointed to a narrower gap. So a place that symmetry doesn't fix is usually taken from those bands, and is only rough.", "Coordinates of k are in the reciprocal axes of the conventional cell."], "values": {"band_gap_eV": 3.55, "gap_type": "indirect", "valence_top_at": "near k = (0.71, 0, −0.33)", "conduction_bottom_at": "Γ", "least_direct_gap_eV": 3.61, "least_direct_gap_at": "Γ", "band_gap_with_spin_orbit_eV": 3.54}, "structure": {"cell": {"a": 7.341, "b": 12.133, "c": 6.945, "beta": 99.05}, "sites": [["Cs", "4g", 0, 0.1907, 0], ["K", "4h", 0, 0.2514, 0.5], ["K", "4i", 0.3763, 0, 0.1527], ["In", "4i", 0.1878, 0, 0.6346], ["O", "4i", 0.0953, 0, 0.3296], ["O", "8j", 0.1774, 0.3624, 0.2515]], "relaxed_in": "r²SCAN", "starting_structure": "a calculated one, made by putting other elements into a structure from the Materials Project or the Crystallography Open Database and relaxing it with the learned potential PET-OMat"}, "ground_state": {"method": "r²SCAN", "program": "dft", "energy_above_hull_meV_per_atom": 25, "band_gap_eV": 2.67, "magnetic_order": "none"}, "notes_on_the_results": {"notes": ["The gap with spin–orbit coupling is HSE06's, less the 0.01 eV that the coupling takes from the gap in r²SCAN on this structure."]}, "run_times": {"this_property": ["HSE06 single point with band energies (14 atoms, 36 k-points, bands at 5 k-points): 18 s on 16 vCPUs (AMD EPYC).", "r²SCAN+SOC single point with band energies (14 atoms, 36 k-points, with a search for the band edges over many further k-points): 15 s on 16 vCPUs (Intel Xeon).", "Together these used 8.8 vCPU-minutes.", "Of these, the runs added for a study of the band edges with spin–orbit coupling (methods run: r²SCAN+SOC) used 4.0 vCPU-minutes.", "A calculation may also rest on runs that weren't added for it."]}}